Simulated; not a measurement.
{"formula": "Sr2IrCu3Ga4", "space_group": "P-4m2", "property": "Bader charges", "method": {"name": "r²SCAN, with Bader's analysis of the density", "program": "our DFT code", "known_error": "In our tests on over 100 crystals, our DFT code's and VASP's mean charges of an element differed by 0.01 e in the median, and by about 0.3 e at most, in perchlorates, where our DFT code's match a calculation with all the electrons."}, "notes": ["Sites are numbered by element in the order of the structure's list, and are given only where an element's atoms differ by 0.05 e or more.", "A Bader charge is not an oxidation state: in a salt it's usually smaller, and in an alloy it also counts how the atoms share the space.", "Our own script averages the atoms' charges, and gives any maximum of the density on a bond between two like atoms of a non-metal or metalloid to those atoms.", "Electrons between the atoms, as in an electride, count as an atom's unless the density has a maximum there.", "The values leave out spin–orbit coupling."], "structure": {"cell": {"a": 4.211, "c": 10.568}, "sites": [["Sr", "2g", 0, 0.5, 0.2501], ["Ir", "1a", 0, 0, 0], ["Cu", "1b", 0.5, 0.5, 0], ["Cu", "2g", 0, 0.5, 0.6302], ["Ga", "1c", 0.5, 0.5, 0.5], ["Ga", "1d", 0, 0, 0.5], ["Ga", "2g", 0, 0.5, 0.8761]], "relaxed_in": "r²SCAN", "starting_structure": "a calculated one from the Alexandria database"}, "values": {"mean_charges_e": {"Sr": 1.38, "Ir": -1.18, "Cu": -0.45, "Ga": -0.06}, "charges_of_unlike_sites_e": {"Cu1": -0.16, "Cu2": -0.59, "Ga1": -0.12, "Ga2": -0.13, "Ga3": 0.01}, "mean_basin_volumes_Å3": {"Sr": 18.1, "Ir": 24.8, "Cu": 17.7, "Ga": 18.4}}, "ground_state": {"method": "r²SCAN", "program": "our DFT code", "energy_above_hull_meV_per_atom": 53, "magnetic_order": "none"}, "run_times": {"this_property": ["Our DFT code, r²SCAN single point with Bader charges (10 atoms, 486 k-points): 51 s on 4 vCPUs (AMD EPYC)."]}}